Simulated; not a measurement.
{"pair": "Ge–Tc", "atomic_numbers": [32, 43], "series": ["Short-range repulsion between Ge and another atom", "Short-range repulsion between Tc and another atom"], "about": "The energy of two neutral atoms as they're pushed together, over that of the separate atoms in the same method. It sets how an ion scatters and slows in plasma etching, sputtering and implantation. Each value is that of the lowest electronic state found with the nuclei at rest. A real collision can be too fast to stay in that state, and can eject electrons, and in a solid the neighbours change the last few eV.", "method": "All-electron calculations in PySCF, spin-unrestricted, with scalar relativity (spin-free X2C), Gaussian nuclei, density fitting and no spin–orbit coupling. The basis is Dyall's uncontracted all-electron triple-zeta one, to which we added even-tempered diffuse functions, and d and f functions in its gaps. It has no counterpoise correction. Of the functionals, r²SCAN is the main one, and only ωB97M-V has a term for dispersion.", "search": "At each distance r²SCAN searched the spins and the numbers of filled σ, π, δ and φ orbitals, in the like double-zeta basis, with real orbitals and the symmetry C2v. It moved one electron at a time, tried the neighbouring distances' configurations and orbitals, and tried opposite spins on the two atoms. The other methods ranked up to twelve of its configurations within 2 eV of its lowest, in that basis. Its own lowest few and each of theirs were then run in the triple-zeta basis, where each method gives its lowest. They all start from r²SCAN's orbitals, so they can miss a state that it puts higher or lacks, as where Hartree–Fock would part the two spins further, or slide into another of the same symmetry. No solution's stability was tested, so one may be a saddle point, and too high. For each free atom, up to eight within 2 eV were run in every method. A d-block atom was also run from every high-spin filling of its s and d orbitals, and of their hybrids. Under about 100 eV, Hartree–Fock then made a like search of its own for the pair, and gives the lower of its two results. MP2 and CCSD(T) weren't run on that search's states. Since r²SCAN doesn't keep Tc's d⁵s², every method, with MP2 and CCSD(T), was also run under about 15 eV from the free atoms' Hartree–Fock orbitals, with Tc in that state and any spins opposed, and gives its lowest result.", "correlated_methods": "CCSD(T) is unrestricted MP2 in the triple-zeta basis, plus the difference between CCSD(T) and MP2 in the double-zeta one, without its highest empty orbitals. For the pair it's the lowest over the configurations that are lowest in r²SCAN, ωB97M-V or MP2. A run with an amplitude over 0.6 has broken down, and isn't counted, for the pair or for an atom. CCSD(T) also needs the same Hartree–Fock determinant in both bases. So under 100 eV it isn't given where a jump in the difference between their MP2 correlation energies suggests otherwise, as at about 0.2% of points. MP2 and CCSD(T) correlate the outer 29 of the 75 electrons, and are given only at distances where a gap still lies between those and the rest. In MP2 tests of four heavy pairs that freeze shallow shells, that raised the repulsion by up to 4% at 20 to 110 eV, and by up to 16% at a few eV.", "formulas": "ZBL, Kr–C and Molière aren't calculations of this pair. They're the general screened Coulomb formulas that simulators of sputtering and implantation use, with the last two on Firsov's screening length, as in SDTrimSP's manual (Mutzke et al., report IPP 2019-02).", "numerical_checks": "A sample of 89 pairs was searched again, about twice as widely. Atoms with open d shells are the hardest to search, and there is one such atom in 39 of those pairs, and two in 14. Of the sample's 1845 distances, the second search was over 0.05 eV lower at 5 (at worst by 0.08 eV, for Mg–La at 2.2 Å, or 4% of its energy of 2.11 eV), and the first at 4 (at worst by 0.12 eV, for Br–Zr at 2 Å, or 7.1% of its energy of -1.67 eV). At 24 test geometries of 12 pairs, a much finer grid, exact integrals on the same density, and dropping fewer nearly dependent functions each moved r²SCAN's repulsion by at most 0.004 eV, and at most 0.7%.", "lab_check": "This sort of pair hasn't been checked against measurements, which we have only for pairs of noble gases. Pairs of noble gases missed our check against 26 curves of 14 pairs, which were fitted to the scattering of fast beams between 1954 and 1974, and mostly come from one review (Leonas, Sov. Phys. Usp. 15, 266 (1973)). At the middles of those curves, from 0.4 to 78 eV, r²SCAN's closest approach is off by a mean 5.4% (the mark was 5%, the signed mean is +3.7% and the worst 13%), CCSD(T)'s by 5.4% and the ZBL formula's by 9.7%. In its changes between pairs, of a mean 0.61 Å, r²SCAN is off by 21% (the mark was a third), with the right sign in 219 of the 222 over 0.1 Å.", "doubts": ["Some of these results are doubtful; see the notes after them."], "free_atoms_in_r²SCAN": {"Ge": {"spin": 2, "highest_filled_level_eV": -4.69}, "Tc": {"spin": 5, "highest_filled_level_eV": -3.62}}, "energies_eV": [{"distance_Å": 0.3, "r²SCAN": 8673.0, "LDA": 8652.3, "PBE0": 8668.4, "ωB97M-V": 8673.1, "Hartree–Fock": 8683.2, "ZBL": 8791.6, "Kr–C": 8538.4, "Molière": 8962.2}, {"distance_Å": 0.35, "r²SCAN": 5818.5, "LDA": 5801.2, "PBE0": 5815.0, "ωB97M-V": 5819.1, "Hartree–Fock": 5828.2, "ZBL": 5915.1, "Kr–C": 5753.9, "Molière": 6304.1}, {"distance_Å": 0.4, "r²SCAN": 4030.2, "LDA": 4015.9, "PBE0": 4027.3, "ωB97M-V": 4030.9, "Hartree–Fock": 4037.7, "ZBL": 4117.5, "Kr–C": 4001.7, "Molière": 4575.6}, {"distance_Å": 0.45, "r²SCAN": 2904.7, "LDA": 2893.0, "PBE0": 2902.8, "ωB97M-V": 2905.8, "Hartree–Fock": 2912.5, "MP2": 2907.6, "CCSD(T)": 2908.7, "ZBL": 2945.5, "Kr–C": 2854.6, "Molière": 3396.4}, {"distance_Å": 0.5, "r²SCAN": 2123.5, "LDA": 2113.4, "PBE0": 2122.4, "ωB97M-V": 2124.7, "Hartree–Fock": 2133.0, "MP2": 2125.0, "CCSD(T)": 2126.7, "ZBL": 2154.5, "Kr–C": 2079.7, "Molière": 2563.1}, {"distance_Å": 0.6, "r²SCAN": 1112.5, "LDA": 1105.9, "PBE0": 1111.8, "ωB97M-V": 1113.4, "Hartree–Fock": 1117.5, "MP2": 1111.5, "CCSD(T)": 1112.8, "ZBL": 1214.4, "Kr–C": 1161.3, "Molière": 1511.6}, {"distance_Å": 0.7, "r²SCAN": 626.4, "LDA": 621.4, "PBE0": 626.2, "ωB97M-V": 627.2, "Hartree–Fock": 631.1, "MP2": 625.3, "CCSD(T)": 626.6, "ZBL": 721.4, "Kr–C": 683.4, "Molière": 920.5}, {"distance_Å": 0.8, "r²SCAN": 377.1, "LDA": 372.8, "PBE0": 377.1, "ωB97M-V": 377.9, "Hartree–Fock": 382.4, "MP2": 376.1, "CCSD(T)": 377.5, "ZBL": 445.4, "Kr–C": 418.2, "Molière": 573.1}, {"distance_Å": 0.9, "r²SCAN": 236.3, "LDA": 232.4, "PBE0": 236.3, "ωB97M-V": 236.9, "Hartree–Fock": 242.2, "MP2": 235.3, "CCSD(T)": 236.9, "ZBL": 283.6, "Kr–C": 263.4, "Molière": 362.6}, {"distance_Å": 1.0, "r²SCAN": 150.2, "LDA": 146.5, "PBE0": 150.3, "ωB97M-V": 150.7, "Hartree–Fock": 156.5, "MP2": 149.3, "CCSD(T)": 150.9, "ZBL": 185.1, "Kr–C": 169.6, "Molière": 232.3}, {"distance_Å": 1.1, "r²SCAN": 95.76, "LDA": 92.34, "PBE0": 95.88, "ωB97M-V": 96.23, "Hartree–Fock": 102.1, "MP2": 94.98, "CCSD(T)": 96.51, "ZBL": 123.4, "Kr–C": 111.0, "Molière": 150.4}, {"distance_Å": 1.2, "r²SCAN": 61.09, "LDA": 57.94, "PBE0": 61.25, "ωB97M-V": 61.48, "Hartree–Fock": 67.51, "MP2": 60.6, "CCSD(T)": 61.91, "ZBL": 83.88, "Kr–C": 73.59, "Molière": 98.16}, {"distance_Å": 1.3, "r²SCAN": 38.65, "LDA": 35.87, "PBE0": 38.82, "ωB97M-V": 38.89, "Hartree–Fock": 44.02, "MP2": 37.62, "CCSD(T)": 39.31, "ZBL": 58.01, "Kr–C": 49.28, "Molière": 64.52}, {"distance_Å": 1.4, "r²SCAN": 23.55, "LDA": 21.14, "PBE0": 23.73, "ωB97M-V": 23.75, "Hartree–Fock": 28.84, "MP2": 22.65, "CCSD(T)": 24.13, "ZBL": 40.76, "Kr–C": 33.27, "Molière": 42.66}, {"distance_Å": 1.5, "r²SCAN": 13.75, "LDA": 11.51, "PBE0": 13.85, "ωB97M-V": 13.91, "Hartree–Fock": 18.6, "MP2": 13.04, "CCSD(T)": 14.31, "ZBL": 29.05, "Kr–C": 22.6, "Molière": 28.35}, {"distance_Å": 1.6, "r²SCAN": 7.061, "LDA": 4.99, "PBE0": 7.169, "ωB97M-V": 7.455, "Hartree–Fock": 11.8, "MP2": 6.996, "CCSD(T)": 7.635, "ZBL": 20.99, "Kr–C": 15.44, "Molière": 18.92}, {"distance_Å": 1.8, "r²SCAN": -0.051, "LDA": -1.815, "PBE0": 0.179, "ωB97M-V": 0.596, "Hartree–Fock": 4.516, "MP2": 0.209, "CCSD(T)": 0.622, "ZBL": 11.34, "Kr–C": 7.299, "Molière": 8.529}, {"distance_Å": 2.0, "r²SCAN": -2.747, "LDA": -4.284, "PBE0": -2.442, "ωB97M-V": -1.858, "Hartree–Fock": 1.141, "MP2": -1.428, "CCSD(T)": -1.954, "ZBL": 6.378, "Kr–C": 3.497, "Molière": 3.892}], "closest_approach": {"about": "The turning point of a head-on collision with that energy in the centre-of-mass frame, by interpolating each method's energies.", "values": [{"energy_eV": 1, "distance_Å": {"r²SCAN": 1.755, "LDA": 1.693, "PBE0": 1.763, "ωB97M-V": 1.78, "MP2": 1.756, "CCSD(T)": 1.782, "ZBL": 2.716, "Kr–C": 2.347, "Molière": 2.352}, "formulas'_errors_in_%_of_r²SCAN's_distance": {"ZBL": 54.8, "Kr–C": 33.7, "Molière": 34.1}, "of_the_methods_but_Hartree–Fock": {"spread_in_%_of_r²SCAN's_distance": 5.1, "against_ZBL": "all stop the atoms closer together"}}, {"energy_eV": 3, "distance_Å": {"r²SCAN": 1.691, "LDA": 1.642, "PBE0": 1.695, "ωB97M-V": 1.705, "Hartree–Fock": 1.867, "MP2": 1.687, "CCSD(T)": 1.708, "ZBL": 2.28, "Kr–C": 2.042, "Molière": 2.067}, "formulas'_errors_in_%_of_r²SCAN's_distance": {"ZBL": 34.8, "Kr–C": 20.8, "Molière": 22.3}, "of_the_methods_but_Hartree–Fock": {"spread_in_%_of_r²SCAN's_distance": 3.9, "against_ZBL": "all stop the atoms closer together"}}, {"energy_eV": 10, "distance_Å": {"r²SCAN": 1.551, "LDA": 1.52, "PBE0": 1.552, "ωB97M-V": 1.556, "Hartree–Fock": 1.636, "MP2": 1.546, "CCSD(T)": 1.56, "ZBL": 1.843, "Kr–C": 1.715, "Molière": 1.76}, "formulas'_errors_in_%_of_r²SCAN's_distance": {"ZBL": 18.8, "Kr–C": 10.6, "Molière": 13.5}, "of_the_methods_but_Hartree–Fock": {"spread_in_%_of_r²SCAN's_distance": 2.6, "against_ZBL": "all stop the atoms closer together"}}, {"energy_eV": 30, "distance_Å": {"r²SCAN": 1.352, "LDA": 1.335, "PBE0": 1.353, "ωB97M-V": 1.354, "Hartree–Fock": 1.391, "MP2": 1.345, "CCSD(T)": 1.356, "ZBL": 1.49, "Kr–C": 1.427, "Molière": 1.486}, "formulas'_errors_in_%_of_r²SCAN's_distance": {"ZBL": 10.2, "Kr–C": 5.5, "Molière": 9.9}, "of_the_methods_but_Hartree–Fock": {"spread_in_%_of_r²SCAN's_distance": 1.6, "against_ZBL": "all stop the atoms closer together"}}, {"energy_eV": 100, "distance_Å": {"r²SCAN": 1.09, "LDA": 1.083, "PBE0": 1.091, "ωB97M-V": 1.091, "Hartree–Fock": 1.105, "MP2": 1.089, "CCSD(T)": 1.092, "ZBL": 1.154, "Kr–C": 1.125, "Molière": 1.196}, "formulas'_errors_in_%_of_r²SCAN's_distance": {"ZBL": 5.8, "Kr–C": 3.2, "Molière": 9.7}, "of_the_methods_but_Hartree–Fock": {"spread_in_%_of_r²SCAN's_distance": 0.9, "against_ZBL": "all stop the atoms closer together"}}, {"energy_eV": 300, "distance_Å": {"r²SCAN": 0.848, "LDA": 0.845, "PBE0": 0.848, "ωB97M-V": 0.849, "Hartree–Fock": 0.852, "MP2": 0.848, "CCSD(T)": 0.849, "ZBL": 0.887, "Kr–C": 0.871, "Molière": 0.942}, "formulas'_errors_in_%_of_r²SCAN's_distance": {"ZBL": 4.6, "Kr–C": 2.7, "Molière": 11.1}, "of_the_methods_but_Hartree–Fock": {"spread_in_%_of_r²SCAN's_distance": 0.4, "against_ZBL": "all stop the atoms closer together"}}, {"energy_eV": 1000, "distance_Å": {"r²SCAN": 0.618, "LDA": 0.617, "PBE0": 0.618, "ωB97M-V": 0.618, "Hartree–Fock": 0.619, "MP2": 0.618, "CCSD(T)": 0.618, "ZBL": 0.636, "Kr–C": 0.627, "Molière": 0.683}, "formulas'_errors_in_%_of_r²SCAN's_distance": {"ZBL": 3.0, "Kr–C": 1.6, "Molière": 10.6}, "of_the_methods_but_Hartree–Fock": {"spread_in_%_of_r²SCAN's_distance": 0.2, "against_ZBL": "all stop the atoms closer together"}}, {"energy_eV": 3000, "distance_Å": {"r²SCAN": 0.445, "LDA": 0.4443, "PBE0": 0.4448, "ωB97M-V": 0.445, "Hartree–Fock": 0.4453, "ZBL": 0.4472, "Kr–C": 0.4424, "Molière": 0.4717}, "formulas'_errors_in_%_of_r²SCAN's_distance": {"ZBL": 0.5, "Kr–C": -0.6, "Molière": 6.0}, "of_the_methods_but_Hartree–Fock": {"spread_in_%_of_r²SCAN's_distance": 0.2, "against_ZBL": "all stop the atoms closer together"}}]}, "momentum_transfer_cross_section": {"about": "The classical scattering integral of 1 − cos θ over the impact area, at that energy in the centre-of-mass frame, by our own quadrature. A calculated curve counts only where it's positive, so the pair's attraction is left out. The nuclear stopping is the energy that the moving atom loses to one at rest, integrated over the impact area, and so is that area times half its loss in a head-on collision. It's for the elements' mean masses, and leaves out electronic stopping.", "values": [{"energy_eV": 100, "area_Å²": {"r²SCAN": 4.34, "LDA": 4.27, "PBE0": 4.34, "ωB97M-V": 4.34, "MP2": 4.32, "CCSD(T)": 4.35, "ZBL": 4.88, "Kr–C": 4.6, "Molière": 5.13}, "formulas'_errors_in_%_of_r²SCAN's_area": {"ZBL": 12.5, "Kr–C": 6.1, "Molière": 18.2}, "nuclear_stopping": {"Ge on Tc": {"energy_in_the_laboratory_eV": 174, "eV_Å²": {"r²SCAN": 370.0, "ZBL": 416.0}}, "Tc on Ge": {"energy_in_the_laboratory_eV": 235, "eV_Å²": {"r²SCAN": 498.0, "ZBL": 560.0}}}}, {"energy_eV": 300, "area_Å²": {"r²SCAN": 2.72, "LDA": 2.7, "PBE0": 2.72, "ωB97M-V": 2.72, "MP2": 2.71, "CCSD(T)": 2.72, "ZBL": 2.96, "Kr–C": 2.85, "Molière": 3.29}, "formulas'_errors_in_%_of_r²SCAN's_area": {"ZBL": 8.8, "Kr–C": 4.7, "Molière": 21.0}, "nuclear_stopping": {"Ge on Tc": {"energy_in_the_laboratory_eV": 523, "eV_Å²": {"r²SCAN": 695.0, "ZBL": 756.0}}, "Tc on Ge": {"energy_in_the_laboratory_eV": 704, "eV_Å²": {"r²SCAN": 936.0, "ZBL": 1020.0}}}}, {"energy_eV": 1000, "area_Å²": {"r²SCAN": 1.47, "LDA": 1.46, "PBE0": 1.47, "ωB97M-V": 1.47, "MP2": 1.47, "CCSD(T)": 1.47, "ZBL": 1.58, "Kr–C": 1.53, "Molière": 1.82}, "formulas'_errors_in_%_of_r²SCAN's_area": {"ZBL": 7.5, "Kr–C": 4.4, "Molière": 23.8}, "nuclear_stopping": {"Ge on Tc": {"energy_in_the_laboratory_eV": 1742, "eV_Å²": {"r²SCAN": 1250.0, "ZBL": 1350.0}}, "Tc on Ge": {"energy_in_the_laboratory_eV": 2348, "eV_Å²": {"r²SCAN": 1690.0, "ZBL": 1810.0}}}}, {"energy_eV": 3000, "area_Å²": {"r²SCAN": 0.797, "LDA": 0.795, "PBE0": 0.797, "ωB97M-V": 0.797, "ZBL": 0.815, "Kr–C": 0.796, "Molière": 0.93}, "formulas'_errors_in_%_of_r²SCAN's_area": {"ZBL": 2.3, "Kr–C": -0.1, "Molière": 16.7}, "nuclear_stopping": {"Ge on Tc": {"energy_in_the_laboratory_eV": 5225, "eV_Å²": {"r²SCAN": 2040.0, "ZBL": 2080.0}}, "Tc on Ge": {"energy_in_the_laboratory_eV": 7044, "eV_Å²": {"r²SCAN": 2740.0, "ZBL": 2810.0}}}}]}, "electronic_states": {"about": "In r²SCAN. The screening is the energy as a share of the bare nuclei's repulsion. The spin is the excess of electrons with one spin over those with the other, or 2S. Where S² is well over S(S + 1), the determinant mixes several spin states, and its spin needn't be the true ground state's. Other methods' spins are given where their lowest configuration's differs. A dipole is positive if the second atom's end is. The next configuration's energy is over the lowest's, and is given only where one that was run lies within 1 eV. It has to differ in its numbers of σ, π, δ or φ electrons, or of doubly filled orbitals.", "values": [{"distance_Å": 0.3, "screening": 0.131, "electrons": "30 σ, 32 π, 12 δ, 1 φ", "spin": 1, "S²": 0.75, "highest_filled_level_eV": -4.04, "dipole_D": -3.08, "starts_tried": 15}, {"distance_Å": 0.35, "screening": 0.103, "electrons": "29 σ, 34 π, 12 δ", "spin": 3, "S²": 3.75, "highest_filled_level_eV": -5.05, "dipole_D": -0.64, "next_configuration_eV": 0.93, "starts_tried": 12}, {"distance_Å": 0.4, "screening": 0.0814, "electrons": "29 σ, 34 π, 12 δ", "spin": 3, "S²": 3.75, "highest_filled_level_eV": -5.16, "dipole_D": -0.41, "next_configuration_eV": 0.54, "starts_tried": 13}, {"distance_Å": 0.45, "screening": 0.066, "electrons": "29 σ, 34 π, 12 δ", "spin": 3, "S²": 3.76, "highest_filled_level_eV": -5.12, "dipole_D": -0.14, "next_configuration_eV": 0.93, "starts_tried": 12}, {"distance_Å": 0.5, "screening": 0.0536, "electrons": "31 σ, 32 π, 12 δ", "spin": 1, "S²": 0.75, "highest_filled_level_eV": -3.86, "dipole_D": 0.11, "next_configuration_eV": 0.81, "starts_tried": 8}, {"distance_Å": 0.6, "screening": 0.0337, "electrons": "31 σ, 32 π, 12 δ", "spin": 1, "S²": 0.75, "highest_filled_level_eV": -3.96, "dipole_D": 0.0, "starts_tried": 7}, {"distance_Å": 0.7, "screening": 0.0221, "electrons": "31 σ, 32 π, 12 δ", "spin": 1, "S²": 0.75, "highest_filled_level_eV": -4.0, "dipole_D": 0.09, "starts_tried": 6}, {"distance_Å": 0.8, "screening": 0.0152, "electrons": "31 σ, 32 π, 12 δ", "spin": 1, "S²": 0.75, "highest_filled_level_eV": -4.0, "dipole_D": 0.02, "starts_tried": 6}, {"distance_Å": 0.9, "screening": 0.0107, "electrons": "31 σ, 32 π, 12 δ", "spin": 1, "S²": 0.75, "highest_filled_level_eV": -3.94, "dipole_D": -0.24, "starts_tried": 6}, {"distance_Å": 1.0, "screening": 0.00758, "electrons": "31 σ, 32 π, 12 δ", "spin": 1, "S²": 0.75, "highest_filled_level_eV": -3.89, "dipole_D": -0.43, "starts_tried": 7}, {"distance_Å": 1.1, "screening": 0.00532, "electrons": "31 σ, 32 π, 12 δ", "spin": 1, "S²": 0.75, "highest_filled_level_eV": -3.9, "dipole_D": -0.14, "starts_tried": 14}, {"distance_Å": 1.2, "screening": 0.0037, "electrons": "31 σ, 32 π, 12 δ", "spin": 1, "S²": 0.75, "highest_filled_level_eV": -3.78, "dipole_D": 1.08, "next_configuration_eV": 0.98, "starts_tried": 27}, {"distance_Å": 1.3, "screening": 0.00254, "electrons": "31 σ, 32 π, 12 δ", "spin": 1, "S²": 1.09, "highest_filled_level_eV": -3.46, "dipole_D": 0.9, "spin_in_other_methods": {"Hartree–Fock": 3}, "next_configuration_eV": 0.0, "starts_tried": 38}, {"distance_Å": 1.4, "screening": 0.00166, "electrons": "32 σ, 32 π, 11 δ", "spin": 1, "S²": 1.14, "highest_filled_level_eV": -3.66, "dipole_D": 0.76, "spin_in_other_methods": {"Hartree–Fock": 3}, "next_configuration_eV": 0.1, "starts_tried": 36}, {"distance_Å": 1.5, "screening": 0.00104, "electrons": "32 σ, 32 π, 11 δ", "spin": 1, "S²": 1.27, "highest_filled_level_eV": -3.63, "dipole_D": 1.03, "spin_in_other_methods": {"PBE0": 3, "Hartree–Fock": 3}, "next_configuration_eV": 0.03, "starts_tried": 33}, {"distance_Å": 1.6, "screening": 0.00057, "electrons": "33 σ, 32 π, 10 δ", "spin": 3, "S²": 3.79, "highest_filled_level_eV": -4.28, "dipole_D": 0.7, "next_configuration_eV": 0.41, "starts_tried": 39}, {"distance_Å": 1.8, "screening": -4.6e-06, "electrons": "33 σ, 32 π, 10 δ", "spin": 3, "S²": 3.84, "highest_filled_level_eV": -4.59, "dipole_D": 1.5, "spin_in_other_methods": {"MP2": 1}, "next_configuration_eV": 0.52, "starts_tried": 26}, {"distance_Å": 2.0, "screening": -0.000277, "electrons": "33 σ, 32 π, 10 δ", "spin": 3, "S²": 3.98, "highest_filled_level_eV": -4.85, "dipole_D": 1.87, "starts_tried": 26}]}, "convergence_with_the_basis": [{"distance_Å": 0.45, "r²SCAN_eV": {"double_zeta": 2935.4, "triple_zeta": 2904.7, "quadruple_zeta": 2900.4}, "triple_over_quadruple_in_%": 0.1}, {"distance_Å": 0.9, "r²SCAN_eV": {"double_zeta": 237.9, "triple_zeta": 236.3, "quadruple_zeta": 235.0}, "triple_over_quadruple_in_%": 0.5}, {"distance_Å": 1.4, "r²SCAN_eV": {"double_zeta": 23.78, "triple_zeta": 23.55, "quadruple_zeta": 23.45}, "triple_over_quadruple_in_%": 0.4}, {"distance_Å": 1.6, "r²SCAN_eV": {"double_zeta": 7.113, "triple_zeta": 7.061, "quadruple_zeta": 7.039}, "triple_over_quadruple_in_%": 0.3}], "against_VASP": {"about": "How close VASP's PAW files can come. These are other runs than those above: r²SCAN without spin and with Fermi smearing of 0.3 eV, for the pair and its atoms, so that both codes treat spin and occupations alike. The values are free energies. VASP had its PBE-made files, a cubic box of 11 Å and the stated cutoff. Its error is against PySCF with all electrons, and includes those of its frozen cores, its overlapping spheres, its cutoff and its box, and that of PySCF's basis. The box's reached 3.5% in tests with Cs, at 3 eV. VASP's error is given as a percentage only where the all-electron repulsion is over 3 eV. A null is a run that didn't converge or finish, as VASP's may not where its spheres overlap far.", "values": [{"distance_Å": 1.0, "all_electrons_eV": 147.5, "VASP_eV": {"Ge and Tc at 400 eV": 61.16, "Ge_d and Tc_pv at 400 eV": 115.3, "Ge_sv_GW and Tc_sv_GW at 900 eV": 202.2}, "error_in_%": {"Ge and Tc at 400 eV": -58.5, "Ge_d and Tc_pv at 400 eV": -21.8, "Ge_sv_GW and Tc_sv_GW at 900 eV": 37.1}}, {"distance_Å": 1.1, "all_electrons_eV": 93.01, "VASP_eV": {"Ge and Tc at 400 eV": 42.61, "Ge_d and Tc_pv at 400 eV": 66.37, "Ge_sv_GW and Tc_sv_GW at 900 eV": 115.5}, "error_in_%": {"Ge and Tc at 400 eV": -54.2, "Ge_d and Tc_pv at 400 eV": -28.6, "Ge_sv_GW and Tc_sv_GW at 900 eV": 24.2}}, {"distance_Å": 1.2, "all_electrons_eV": 58.3, "VASP_eV": {"Ge and Tc at 400 eV": 29.22, "Ge_d and Tc_pv at 400 eV": 39.02, "Ge_sv_GW and Tc_sv_GW at 900 eV": 66.63}, "error_in_%": {"Ge and Tc at 400 eV": -49.9, "Ge_d and Tc_pv at 400 eV": -33.1, "Ge_sv_GW and Tc_sv_GW at 900 eV": 14.3}}, {"distance_Å": 1.3, "all_electrons_eV": 35.76, "VASP_eV": {"Ge and Tc at 400 eV": 19.64, "Ge_d and Tc_pv at 400 eV": 23.66, "Ge_sv_GW and Tc_sv_GW at 900 eV": 38.62}, "error_in_%": {"Ge and Tc at 400 eV": -45.1, "Ge_d and Tc_pv at 400 eV": -33.9, "Ge_sv_GW and Tc_sv_GW at 900 eV": 8.0}}, {"distance_Å": 1.4, "all_electrons_eV": 20.86, "VASP_eV": {"Ge and Tc at 400 eV": 12.6, "Ge_d and Tc_pv at 400 eV": 14.47, "Ge_sv_GW and Tc_sv_GW at 900 eV": 21.86}, "error_in_%": {"Ge and Tc at 400 eV": -39.6, "Ge_d and Tc_pv at 400 eV": -30.6, "Ge_sv_GW and Tc_sv_GW at 900 eV": 4.8}}, {"distance_Å": 1.5, "all_electrons_eV": 11.07, "VASP_eV": {"Ge and Tc at 400 eV": 7.222, "Ge_d and Tc_pv at 400 eV": 8.35, "Ge_sv_GW and Tc_sv_GW at 900 eV": 11.45}, "error_in_%": {"Ge and Tc at 400 eV": -34.8, "Ge_d and Tc_pv at 400 eV": -24.6, "Ge_sv_GW and Tc_sv_GW at 900 eV": 3.4}}, {"distance_Å": 1.6, "all_electrons_eV": 4.699, "VASP_eV": {"Ge and Tc at 400 eV": 3.041, "Ge_d and Tc_pv at 400 eV": 3.862, "Ge_sv_GW and Tc_sv_GW at 900 eV": 4.88}, "error_in_%": {"Ge and Tc at 400 eV": -35.3, "Ge_d and Tc_pv at 400 eV": -17.8, "Ge_sv_GW and Tc_sv_GW at 900 eV": 3.9}}, {"distance_Å": 1.8, "all_electrons_eV": -1.973, "VASP_eV": {"Ge and Tc at 400 eV": -2.268, "Ge_d and Tc_pv at 400 eV": -1.888, "Ge_sv_GW and Tc_sv_GW at 900 eV": -1.903}}, {"distance_Å": 2.0, "all_electrons_eV": -4.362, "VASP_eV": {"Ge and Tc at 400 eV": -4.433, "Ge_d and Tc_pv at 400 eV": -4.33, "Ge_sv_GW and Tc_sv_GW at 900 eV": -4.328}}, {"distance_Å": 2.2, "all_electrons_eV": -4.83, "VASP_eV": {"Ge and Tc at 400 eV": -4.853, "Ge_d and Tc_pv at 400 eV": -4.822, "Ge_sv_GW and Tc_sv_GW at 900 eV": -4.812}}]}, "notes_on_the_results": {"doubts": ["r²SCAN's lowest free Tc atom has a hybrid of s and dz², where Hartree–Fock's and CCSD(T)'s is d⁵s². So their curves end in unlike atoms, and r²SCAN's last few eV are less sure, as are the formulas' errors against them.", "At 1.2 Å a coupled-cluster amplitude is over 0.25, so one determinant describes the pair poorly, and MP2 and CCSD(T) are less sure there."]}, "run_times": ["a free atom's levels in PySCF, in r²SCAN and then Hartree–Fock, to choose its frozen core, 2 runs (1 atoms): 3 to 6 s each on 16 vCPUs (AMD EPYC).", "all-electron runs of a free atom in PySCF: a search of its configurations in r²SCAN, and then LDA, PBE0, ωB97M-V, Hartree–Fock, MP2 and CCSD(T), 2 runs (1 atoms): 18 to 128 s each on 16 vCPUs (AMD EPYC).", "all-electron runs of the pair at each distance in PySCF: a search of its configurations in r²SCAN, and then LDA, PBE0, ωB97M-V, Hartree–Fock, MP2 and CCSD(T) (2 atoms): 4,988 s on 32 vCPUs (AMD EPYC).", "a search of the pair's configurations, in all-electron Hartree–Fock in PySCF (2 atoms): 1,877 s on 16 vCPUs (AMD EPYC).", "all-electron runs of a free atom in PySCF, from each high-spin filling of its s and d orbitals: r²SCAN, LDA, PBE0, ωB97M-V, Hartree–Fock, MP2 and CCSD(T) (1 atoms): 650 s on 16 vCPUs (Intel Xeon).", "all-electron runs of the pair in PySCF, in each method, from its free atoms' Hartree–Fock orbitals (2 atoms): 903 s on 16 vCPUs (AMD EPYC).", "all-electron r²SCAN single points without spin in PySCF, of the pair and its atoms (2 atoms): 148 s on 16 vCPUs (AMD EPYC)."]}